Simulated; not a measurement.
{"reaction": "Hf(tBu)4 → HfH(tBu)3 + Me2C=CH2", "what": "β-Hydride elimination from tBu in tetrakis(tert-butyl)hafnium, in the gas", "ligands": {"tBu": "tert-butyl"}, "about": "Each species is calculated as one uncharged molecule in vacuum, in its lowest form found, whatever its form in a real solid, liquid or vapour. Molecules are chosen to fill series, and some have never been made.", "series": ["β-Hydride elimination from tBu in M(tBu)4, in the gas", "β-Hydride elimination from X in HfX4, in the gas", "β-Hydride elimination from tBu in Hf(tBu)Z3, in the gas"], "method": {"program": "The DFT code, in Gaussian basis sets, with all electrons and scalar relativity (X2C).", "structures": "Shapes, conformers and spins were searched with the learned potential OrbMol-v2. The lowest few of each spin were then relaxed in PBE0-D3(BJ), which also gave the harmonic vibrations. That used x2c-TZVPPall on C and H, and the energies' basis on other atoms.", "energies": "Single points on those structures, each with a search for lower electronic states, in x2c-TZVPPall (quadruple zeta from K on) with added diffuse functions, and with no counterpoise correction. Open shells are unrestricted, and so is a singlet where that lowers it. Each species has the spin that is lowest in ωB97M-V, which is the main method. ωB97M(2) is a double hybrid.", "thermal_terms": "An ideal gas at 1 bar, of rigid rotors with PBE0-D3(BJ)'s unscaled harmonic vibrations. The entropy of modes under about 100 cm⁻¹ is damped by Grimme's formula. Only one conformer counts, so entropies and free energies of floppy molecules are rough. All the methods share these terms, and the spin–orbit shift.", "charges_and_bond_orders": "Intrinsic charges and spin populations come from the DFT code's own form of intrinsic atomic orbitals, and bond orders are Wiberg–Mayer indices in similar orbitals.", "spin_orbit_coupling": "Its shift is that of self-consistent two-component PBE0, in a triple-zeta basis with spin–orbit core potentials on heavy atoms. A light degenerate radical has its first-order lowering instead, and a free F, Cl or Br atom has its hydride's shift plus that lowering (an atom's from the DFT code's built-in PBE atom)."}, "check_against_measurements": "This kind of step is unchecked, as the check had no such case. On 16 measured enthalpies of reductive elimination (of H2, CH4, SiH4 or a halogen, mostly from groups 13 and 14), ωB97M-V is off by a mean of 11 kJ/mol (3.7%), and passes the marks that were set beforehand.", "check_of_the_search": "Of 139 random reactions that were searched again, with 2.5 times the effort and other random starts, 0 of 263 species and 2 of 32 saddles came out over 4 kJ/mol lower. The largest fall in a barrier was 41 kJ/mol (13%). The reaction enthalpies moved by a mean of 0.1 kJ/mol (0.04%). That leaves out 1 whose repeat hadn't ended.", "products_less_reactants": {"enthalpy_at_298_K_kJ_per_mol": {"ωB97M-V": 94.9, "PBE0-D3(BJ)": 103.2, "r²SCAN-D4": 92.3, "ωB97M(2)": 99.6}, "agreement": "The 4 values agree on its sign. They span 11 kJ/mol, or 12% of ωB97M-V's.", "its_parts_kJ_per_mol": {"ωB97M-V electronic energy": 112.0, "spin–orbit shift": 0.3, "PBE0-D3(BJ) zero-point energy": -19.0, "heating to 298 K": 1.7}, "PBE0-D3(BJ)_entropy_at_298_K_J_per_mol_K": 210, "ωB97M-V_Gibbs_energy_at_1_bar_kJ_per_mol": {"298 K": 32, "500 K": -9, "700 K": -49}, "D3(BJ)_dispersion's_part_of_PBE0's_value_kJ_per_mol": 33.5}, "barrier": {"path": "One step, in the reactant's spin, in which a hydrogen moves from the ligand's β carbon to the centre, through a four-membered ring. No other mechanism was searched, and one may be faster.", "search": "It's the lowest found in 40 tries with the learned potential OrbMol-v2, refined in PBE0-D3(BJ). Only the potential's own saddle, which lies close by, was followed downhill to both sides.", "check_against_measurements": "This reaction counts as unchecked, as the check had too few cases like it. A check on 9 measured activation energies (of β-hydride elimination from alkyls of B, Al and Ga, and of the decay of SiH4, Si2H6 and GeH4) missed its marks, as only 5 gave a saddle in PBE0. With ωB97M-V added for such saddles, 9 of the same cases give one, and ωB97M-V is off by a mean of 10 kJ/mol (6.3%), and most on Si2H6, whose saddle lies under its products. Its changes between like molecules are 83% off, and too few are clear for a verdict.", "from_the_separate_reactants_to_the_saddle_without_tunnelling": {"enthalpy_at_298_K_kJ_per_mol": {"ωB97M-V": 151.1, "PBE0-D3(BJ)": 155.4, "r²SCAN-D4": 147.4, "ωB97M(2)": 151.5}, "agreement": "The 4 values agree on its sign. They span 8 kJ/mol, or 5% of ωB97M-V's.", "its_parts_kJ_per_mol": {"ωB97M-V electronic energy": 160.5, "spin–orbit shift": 0.6, "PBE0-D3(BJ) zero-point energy": -6.5, "heating to 298 K": -3.5}, "PBE0-D3(BJ)_entropy_at_298_K_J_per_mol_K": -6, "ωB97M-V_Gibbs_energy_at_1_bar_kJ_per_mol": {"298 K": 153, "500 K": 153, "700 K": 153}, "D3(BJ)_dispersion's_part_of_PBE0's_value_kJ_per_mol": -0.3}, "saddle_in_PBE0-D3(BJ)": {"imaginary_wavenumber_cm⁻¹": 131, "breaking": [{"bond": "C–H", "length_Å": 1.921, "order": 0.17}, {"bond": "Hf–C", "length_Å": 2.787, "order": 0.23}], "forming": [{"bond": "Hf–H", "length_Å": 1.853, "order": 0.63}], "moving_hydrogen's_intrinsic_charge_e": -0.23, "centre's_intrinsic_charge_e": 1.26, "atoms_Å": "Hf 0.000 0.000 0.000; C -0.081 -0.357 3.188; C -0.518 -1.053 1.905; C -2.049 -1.058 1.840; C -0.030 -2.498 1.934; H -0.518 -0.858 4.065; H 1.004 -0.378 3.318; H -0.399 0.687 3.232; H -2.476 -0.051 1.854; H -2.437 -1.563 0.948; H -2.461 -1.600 2.704; H -0.315 -3.063 1.043; H 1.055 -2.571 2.035; H -0.465 -3.029 2.794; C 1.366 2.880 0.940; C 0.127 2.263 0.295; C -1.081 2.703 1.126; C -0.032 2.859 -1.107; H 2.290 2.660 0.400; H 1.268 3.975 0.971; H 1.503 2.548 1.974; H -2.025 2.370 0.690; H -1.114 3.801 1.189; H -1.038 2.335 2.154; H -0.964 2.539 -1.581; H 0.792 2.602 -1.780; H -0.057 3.958 -1.053; C 2.731 0.381 -1.555; C 2.111 -0.627 -0.592; C 2.521 -0.256 0.840; C 2.656 -2.012 -0.884; H 2.440 1.411 -1.338; H 2.466 0.180 -2.593; H 3.829 0.350 -1.487; H 2.498 -1.118 1.507; H 1.897 0.524 1.318; H 3.529 0.174 0.875; H 2.443 -2.346 -1.900; H 3.751 -2.027 -0.774; H 2.259 -2.766 -0.198; C -1.700 -0.758 -1.979; C -0.613 -1.534 -2.244; C -0.551 -2.949 -1.745; C 0.271 -1.195 -3.409; H -1.918 0.115 -2.580; H -2.531 -1.141 -1.402; H -1.660 0.572 -0.593; H -1.318 -3.146 -0.994; H -0.732 -3.633 -2.583; H 0.419 -3.217 -1.328; H 0.245 -0.129 -3.642; H -0.085 -1.736 -4.294; H 1.307 -1.486 -3.256"}}, "rates": {"method": "Transition-state theory for this one path, with no tunnelling or recrossing. It's capped where the step or its reverse would outrun the collisions of hard spheres 5 Å across. It's the forward rate alone, in the high-pressure limit, so a small molecule at a reactor's pressure can be far slower, and a surface far faster. The rates aren't checked against measurements, and an error of 10 kJ/mol changes one 8-fold at 300 °C. The methods share their entropies, whose error can be tenfold too, and isn't in the spread.", "200 °C": {"log10_of_the_rate_per_s": {"ωB97M-V": -3.9, "PBE0-D3(BJ)": -4.4, "r²SCAN-D4": -3.5, "ωB97M(2)": -3.9}, "spread_across_methods_in_powers_of_ten": 0.9, "in_ωB97M-V": {"set_by": "the saddle", "ΔH_kJ_per_mol": 150, "log10_of_the_prefactor_of_exp(−ΔH/RT)_per_s": 12.7}}, "300 °C": {"log10_of_the_rate_per_s": {"ωB97M-V": -0.9, "PBE0-D3(BJ)": -1.3, "r²SCAN-D4": -0.5, "ωB97M(2)": -0.9}, "spread_across_methods_in_powers_of_ten": 0.7, "in_ωB97M-V": {"set_by": "the saddle", "ΔH_kJ_per_mol": 149, "log10_of_the_prefactor_of_exp(−ΔH/RT)_per_s": 12.8}}, "400 °C": {"log10_of_the_rate_per_s": {"ωB97M-V": 1.3, "PBE0-D3(BJ)": 0.9, "r²SCAN-D4": 1.6, "ωB97M(2)": 1.2}, "spread_across_methods_in_powers_of_ten": 0.6, "in_ωB97M-V": {"set_by": "the saddle", "ΔH_kJ_per_mol": 149, "log10_of_the_prefactor_of_exp(−ΔH/RT)_per_s": 12.8}}}, "species": [{"species": "Hf(tBu)4", "name": "tetrakis(tert-butyl)hafnium", "formula": "C16H36Hf", "spin": "singlet", "starts_relaxed": {"by the learned potential": 32, "by DFT, until clearly higher": 1}, "in_PBE0-D3(BJ)": {"bonds_to_the_centre": [{"ligand": "tBu", "count": 4, "distances_Å": {"Hf–C": 2.237}, "bond_order": 0.78, "relaxed_force_constant_N_per_m": 168, "ligand's_intrinsic_charge_e": -0.35}], "angles_degrees": {"C–Hf–C": [109, 110]}, "centre's_charge_e": {"intrinsic": 1.42, "Bader": 2.21}, "dipole_moment_D": 0.0, "highest_filled_level_eV": -6.29, "orbital_gap_eV": 5.76, "zero_point_energy_kJ_per_mol": 1257.5, "entropy_at_298_K_J_per_mol_K": 705, "strongest_harmonic_infrared_bands_[cm⁻¹,km/mol]": [[812, 122], [1500, 129], [2983, 889], [3065, 332], [3105, 234]], "atoms_Å": "Hf 0.000 0.000 0.000; C -0.286 -0.064 3.097; C -0.727 -0.915 1.908; C -2.253 -1.000 1.900; C -0.154 -2.321 2.066; H -0.610 -0.528 4.041; H 0.801 0.045 3.157; H -0.718 0.940 3.078; H -2.729 -0.022 1.781; H -2.631 -1.651 1.108; H -2.618 -1.416 2.851; H -0.427 -2.983 1.239; H 0.936 -2.323 2.145; H -0.536 -2.790 2.985; C 0.707 2.878 0.947; C -0.340 2.211 0.056; C -1.729 2.513 0.613; C -0.233 2.792 -1.352; H 1.723 2.753 0.564; H 0.524 3.961 1.006; H 0.691 2.499 1.973; H -2.529 2.055 0.024; H -1.915 3.598 0.610; H -1.848 2.179 1.647; H -1.001 2.401 -2.025; H 0.740 2.602 -1.815; H -0.364 3.884 -1.327; C 2.782 0.516 -1.294; C 2.186 -0.414 -0.239; C 2.910 -0.188 1.086; C 2.400 -1.861 -0.679; H 2.720 1.569 -1.006; H 2.300 0.411 -2.270; H 3.849 0.294 -1.442; H 2.574 -0.873 1.869; H 2.790 0.831 1.464; H 3.991 -0.356 0.966; H 1.959 -2.071 -1.658; H 3.474 -2.081 -0.765; H 1.987 -2.583 0.031; C -2.523 -0.284 -1.799; C -1.120 -0.884 -1.724; C -1.237 -2.397 -1.552; C -0.386 -0.589 -3.031; H -2.508 0.792 -1.988; H -3.091 -0.740 -2.624; H -3.102 -0.452 -0.887; H -1.812 -2.674 -0.665; H -1.756 -2.841 -2.415; H -0.263 -2.890 -1.483; H -0.260 0.482 -3.211; H -0.950 -0.991 -3.886; H 0.605 -1.050 -3.067"}}, {"species": "HfH(tBu)3", "name": "tris(tert-butyl)hydridohafnium", "formula": "C12H28Hf", "spin": "singlet", "starts_relaxed": {"by the learned potential": 32, "by DFT, until clearly higher": 2}, "in_PBE0-D3(BJ)": {"bonds_to_the_centre": [{"ligand": "H", "count": 1, "distances_Å": {"Hf–H": 1.865}, "bond_order": 0.84, "relaxed_force_constant_N_per_m": 157, "ligand's_intrinsic_charge_e": -0.35}, {"ligand": "tBu", "count": 3, "distances_Å": {"Hf–C": 2.211}, "bond_order": 0.79, "relaxed_force_constant_N_per_m": 169, "ligand's_intrinsic_charge_e": -0.32}], "angles_degrees": {"C–Hf–C": [109], "C–Hf–H": [110]}, "centre's_charge_e": {"intrinsic": 1.33, "Bader": 2.2}, "dipole_moment_D": 0.88, "highest_filled_level_eV": -6.39, "orbital_gap_eV": 5.77, "zero_point_energy_kJ_per_mol": 955.2, "entropy_at_298_K_J_per_mol_K": 625, "strongest_harmonic_infrared_bands_[cm⁻¹,km/mol]": [[555, 188], [1642, 304], [2984, 529], [3029, 126], [3100, 127]], "atoms_Å": "Hf 0.000 0.000 0.000; H -0.358 -0.054 -1.830; C -1.520 1.373 2.490; C -1.347 1.450 0.984; C -2.671 1.221 0.257; C -0.803 2.819 0.581; H -2.215 2.145 2.852; H -1.922 0.409 2.812; H -0.573 1.526 3.016; H -3.347 2.077 0.393; H -2.544 1.107 -0.830; H -3.193 0.334 0.620; H -0.609 2.899 -0.496; H 0.122 3.070 1.105; H -1.532 3.607 0.817; C 0.244 -2.936 -0.192; C -0.314 -2.002 0.881; C -1.833 -2.167 0.927; C 0.290 -2.297 2.243; H -0.133 -3.960 -0.053; H -0.054 -2.640 -1.208; H 1.334 -2.986 -0.170; H -2.317 -1.908 -0.023; H -2.099 -3.215 1.128; H -2.294 -1.563 1.712; H 1.379 -2.202 2.240; H -0.097 -1.624 3.014; H 0.059 -3.322 2.568; C 2.300 1.696 -0.734; C 2.096 0.618 0.330; C 2.923 -0.608 -0.056; C 2.496 1.113 1.707; H 3.370 1.866 -0.918; H 1.865 2.653 -0.440; H 1.867 1.420 -1.706; H 2.863 -1.402 0.692; H 3.984 -0.339 -0.156; H 2.625 -1.034 -1.022; H 3.561 1.386 1.739; H 2.341 0.349 2.475; H 1.932 2.000 2.007"}}, {"species": "Me2C=CH2", "name": "isobutene", "formula": "C4H8", "smiles": "C=C(C)C", "spin": "singlet"}], "run_times": ["search over shapes, conformers and spins, with the learned potential OrbMol-v2, 3 runs (12 to 53 atoms): 18 to 466 s each on 4 vCPUs (AMD EPYC, Intel Xeon).", "PBE0-D3(BJ) relaxations and vibrations, in the DFT code (53 atoms): 555 s on 32 vCPUs (AMD EPYC).", "single points in four functionals, with PBE0's charges and bond orders, in the DFT code, 2 runs (53 atoms): 355 to 473 s each on 32 vCPUs (AMD EPYC).", "PBE0-D3(BJ) relaxations and vibrations, in the DFT code (41 atoms): 805 s on 16 vCPUs (Intel Xeon).", "single points in four functionals, with PBE0's charges and bond orders, in the DFT code (41 atoms): 446 s on 16 vCPUs (Intel Xeon).", "PBE0-D3(BJ) relaxations and vibrations, in the DFT code (12 atoms): 16 s on 4 vCPUs (AMD EPYC).", "single points in four functionals, with PBE0's charges and bond orders, in the DFT code (12 atoms): 53 s on 4 vCPUs (AMD EPYC).", "PBE0 single points without and with spin–orbit coupling, in the DFT code, 3 runs (41 to 53 atoms): 41 to 78 s each on 16 vCPUs (AMD EPYC, Intel Xeon).", "PBE0 single points without and with spin–orbit coupling, in the DFT code (12 atoms): 4 s on 4 vCPUs (AMD EPYC).", "search for the saddle point, with the learned potential OrbMol-v2 (53 atoms): 2,668 s on 4 vCPUs (AMD EPYC).", "PBE0-D3(BJ) saddle search and vibrations, in the DFT code (53 atoms): 681 s on 32 vCPUs (AMD EPYC)."]}